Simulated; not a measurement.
{"series": "Binding of C₂H₇NO, to give Ru(III) with n × ethanolamine, at a net charge of +3", "what_changes": "the number of ligands, n", "about": "These values are gathered from the members' own records, and the series may have further members that aren't given here. A pair of members is compared in the methods that have both. The methods disagree on it if two put it in opposite orders, each by more than any stated margin, and it's otherwise too close to tell if one is within that margin. Signs are counted likewise. A percentage is null where the mean size is within the margin. Agreement between methods doesn't show that they're right.", "quantities": [{"quantity": "log₁₀ K of binding, with 12 outer waters", "methods_and_checks": ["Single points in def2-TZVPD and SMD water, with any CCSD(T) in a local approximation (DLPNO) and near its basis limit, on B3LYP-D4's structures and vibrations of the lowest forms that a learned potential proposed, at 25 °C. Any CCSD(T) has ωB97M-V's outer waters. All methods share their arrangements, which scatter by about 6 kJ/mol a solute, so small differences between members may be chance. Against 553 binding constants that were measured, or follow from measured constants, ωB97M-V's values with 12 outer waters were 2.5 powers of ten off on average (50% of their mean size), with a mean error of +1.8. The other methods' average misses were: PBE0-D3(BJ) 3.3, r²SCAN-D4 2.9, CCSD(T) 2.5 (on 131). Between like-charged cases that differ only in the ion or the ligand, the 2741 changes were off by 67% of their measured mean size, and 92% of the 1754 of a power of ten or more had the right sign. Within one oxidation state, the 2708 changes were off by 67% of their measured mean size, and 92% of the 1736 of a power of ten or more had the right sign. The check of ωB97M-V, whose marks were 2 powers of ten, 50% and 85%, was missed."], "members": [{"member": "n = 1", "note": "[Ru(H₂O)₆]³⁺ + C₂H₇NO ⇌ [Ru(C₂H₇NO)(H₂O)₄]³⁺ + 2 H₂O.", "ωB97M-V": 12.0, "PBE0-D3(BJ)": 12.1, "r²SCAN-D4": 11.7}, {"member": "n = 2", "note": "[Ru(C₂H₇NO)(H₂O)₄]³⁺ + C₂H₇NO ⇌ [Ru(C₂H₇NO)₂(H₂O)₂]³⁺ + 2 H₂O. Its record lists a doubt.", "ωB97M-V": 7.3, "PBE0-D3(BJ)": 9.2, "r²SCAN-D4": 7.8}], "agreement": {"margin": 0.5, "all methods": {"on_each_member's_sign": {"agree": 2, "disagree": 0}, "on_each_pair's_order": {"agree": 1, "disagree": 0}}, "PBE0-D3(BJ) against ωB97M-V": {"on_each_member's_sign": {"agree": 2, "disagree": 0}, "on_each_pair's_order": {"agree": 1, "disagree": 0}, "mean_difference": 1.0, "mean_absolute_difference_as_percent_of_the_mean_size": 10.4, "mean_absolute_difference_in_changes_between_members_as_percent_of_their_mean_size": 38.3}, "r²SCAN-D4 against ωB97M-V": {"on_each_member's_sign": {"agree": 2, "disagree": 0}, "on_each_pair's_order": {"agree": 1, "disagree": 0}, "mean_difference": 0.1, "mean_absolute_difference_as_percent_of_the_mean_size": 4.1, "mean_absolute_difference_in_changes_between_members_as_percent_of_their_mean_size": 17.0}}}, {"quantity": "log₁₀ K of binding, with no outer waters", "methods_and_checks": ["Single points in def2-TZVPD and SMD water, with any CCSD(T) in a local approximation (DLPNO) and near its basis limit, on B3LYP-D4's structures and vibrations of the lowest forms that a learned potential proposed, at 25 °C. Each species' form was chosen by ωB97M-V, allowing for outer waters, and so needn't be its lowest without them, or in another method. Against 553 binding constants that were measured, or follow from measured constants, ωB97M-V's values with no outer waters were 9.3 powers of ten off on average (185% of their mean size), with a mean error of +9.3. The other methods' average misses were: PBE0-D3(BJ) 10.0, r²SCAN-D4 10.1, LC-ωPBE-D3(BJ) 10.4, CCSD(T) 9.1 (on 188). Between like-charged cases that differ only in the ion or the ligand, the 2741 changes were off by 121% of their measured mean size, and 93% of the 1754 of a power of ten or more had the right sign. Within one oxidation state, the 2708 changes were off by 120% of their measured mean size, and 93% of the 1736 of a power of ten or more had the right sign. The check of ωB97M-V, whose marks were 2 powers of ten, 50% and 85%, was missed."], "members": [{"member": "n = 1", "note": "[Ru(H₂O)₆]³⁺ + C₂H₇NO ⇌ [Ru(C₂H₇NO)(H₂O)₄]³⁺ + 2 H₂O.", "ωB97M-V": 15.7, "PBE0-D3(BJ)": 16.8, "r²SCAN-D4": 16.2, "LC-ωPBE-D3(BJ)": 17.1}, {"member": "n = 2", "note": "[Ru(C₂H₇NO)(H₂O)₄]³⁺ + C₂H₇NO ⇌ [Ru(C₂H₇NO)₂(H₂O)₂]³⁺ + 2 H₂O. Its record lists a doubt.", "ωB97M-V": 13.8, "PBE0-D3(BJ)": 14.7, "r²SCAN-D4": 14.3, "LC-ωPBE-D3(BJ)": 15.4}], "agreement": {"margin": 0.5, "all methods": {"on_each_member's_sign": {"agree": 2, "disagree": 0}, "on_each_pair's_order": {"agree": 1, "disagree": 0}}, "PBE0-D3(BJ) against ωB97M-V": {"on_each_member's_sign": {"agree": 2, "disagree": 0}, "on_each_pair's_order": {"agree": 1, "disagree": 0}, "mean_difference": 1.0, "mean_absolute_difference_as_percent_of_the_mean_size": 6.8, "mean_absolute_difference_in_changes_between_members_as_percent_of_their_mean_size": 10.5}, "r²SCAN-D4 against ωB97M-V": {"on_each_member's_sign": {"agree": 2, "disagree": 0}, "on_each_pair's_order": {"agree": 1, "disagree": 0}, "mean_difference": 0.5, "mean_absolute_difference_as_percent_of_the_mean_size": 3.4, "mean_absolute_difference_in_changes_between_members_as_percent_of_their_mean_size": 0.0}, "LC-ωPBE-D3(BJ) against ωB97M-V": {"on_each_member's_sign": {"agree": 2, "disagree": 0}, "on_each_pair's_order": {"agree": 1, "disagree": 0}, "mean_difference": 1.5, "mean_absolute_difference_as_percent_of_the_mean_size": 10.2, "mean_absolute_difference_in_changes_between_members_as_percent_of_their_mean_size": 10.5}}}, {"quantity": "the product's shortest bond from the centre to that ligand, in Å", "methods_and_checks": ["B3LYP-D4 in C-PCM water, with no outer waters. Each species' form was chosen by ωB97M-V, allowing for outer waters, and so needn't be its lowest without them, or in another method."], "members": [{"member": "n = 1", "note": "In [Ru(C₂H₇NO)(H₂O)₄]³⁺.", "B3LYP-D4": 2.035}, {"member": "n = 2", "note": "In [Ru(C₂H₇NO)₂(H₂O)₂]³⁺.", "B3LYP-D4": 2.019}]}]}